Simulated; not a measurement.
{"formula": "MgS", "space_group": "R3m", "property": "phonon spectrum", "method": {"name": "harmonic phonons by finite displacements in r²SCAN", "program": "The DFT code for the forces and phonopy 4.13 for the dynamical matrices, with our own scripts for the force constants, their interpolation and the sums", "known_error": "In our tests of r²SCAN on insulators without moments, the highest optical frequency at Γ, without any longitudinal shift, was typically 1.3% from the measured one (91 crystals) and the entropy at 298 K 1.2% (62), with nine in ten within about 6 and 4%, but one soft polar mode was 30% too low. Those tests had phonopy's usual interpolation, and not this one, which hasn't been tested against measurement. It's least sure for the softest sound waves, which it can make too stiff or too soft, and so for the displacements, above all in layers, chains or molecules."}, "notes": ["The force constants are from frozen waves at 4 distinct wavevectors, on a superlattice that is at least 8 Å across.", "The LO–TO splitting is from Born charges and ε∞ found by perturbation theory with r²SCAN.", "The optical frequencies at Γ are without the shift of the longitudinal modes.", "On a superlattice under 10 Å across the displacements may be off by 5% or more, since it has few of the long waves on which they rest.", "The sums over the modes are given whether or not the crystal survives to each temperature, and leave out anharmonicity and thermal expansion.", "An instability between the calculated wavevectors could be missed, as could a weak one to a uniform strain.", "The Debye temperature is that of a Debye spectrum with the same mean frequency, and can lie far from the usual one, which rests on the sound waves.", "Wavevectors q are in the reciprocal axes of the conventional cell.", "The remaining notes are on the crystal's structure and ground state.", "The gap in r²SCAN is typically 20 to 30% too narrow, by our tests."], "values": {"has_imaginary_modes": false, "highest_frequency_cm-1": 434, "optical_frequencies_at_gamma_cm-1": [48, 48, 48, 48, 78, 78, 80, 80, 89, 89, 117, 118, 218, 220, 281, 330, 332, 332, 333, 333, 333, 333, 335, 335, 337, 337, 338, 338, 340, 378, 380, 417, 418], "highest_longitudinal_frequency_at_gamma_cm-1": 434, "frequencies_at_zone_boundary_cm-1": {"q = (0, 0, 3/2)": [25, 25, 25, 25, 59, 60, 65, 65, 67, 67, 86, 86, 87, 87, 169, 172, 259, 261, 332, 332, 333, 333, 333, 333, 335, 335, 337, 337, 338, 338, 354, 355, 399, 403, 427, 428], "q = (0, 1/2, 1)": [87, 95, 103, 103, 108, 124, 124, 131, 131, 144, 150, 152, 256, 257, 265, 266, 284, 290, 327, 330, 330, 330, 330, 331, 332, 332, 332, 333, 334, 335, 342, 344, 348, 349, 352, 355], "q = (1/2, 0, 1/2)": [91, 92, 101, 108, 115, 115, 121, 129, 130, 137, 154, 160, 251, 251, 273, 274, 283, 285, 328, 329, 330, 330, 330, 331, 332, 332, 333, 333, 334, 335, 343, 344, 345, 349, 352, 355]}, "dispersion_cm-1": {"(ζ, 0, 0)": {"ζ = 0": [0, 0, 0, 48, 48, 48, 48, 78, 78, 80, 80, 89, 89, 117, 118, 218, 220, 281, 330, 332, 332, 333, 333, 333, 333, 335, 336, 337, 337, 338, 340, 378, 380, 417, 418, 434], "ζ = 3/4*": [68, 69, 70, 79, 95, 96, 102, 113, 114, 129, 153, 160, 171, 179, 198, 212, 244, 257, 326, 330, 330, 331, 331, 332, 333, 333, 336, 336, 337, 339, 342, 349, 373, 390, 401, 407], "ζ = 3/2": [87, 95, 103, 103, 108, 124, 124, 131, 131, 144, 150, 152, 256, 257, 265, 266, 284, 290, 327, 330, 330, 330, 330, 331, 332, 332, 332, 333, 334, 335, 342, 344, 348, 349, 352, 355]}, "(ζ, ζ, 0)": {"ζ = 0": [0, 0, 0, 48, 48, 48, 48, 78, 78, 80, 80, 89, 89, 117, 118, 218, 220, 281, 330, 332, 332, 333, 333, 333, 333, 335, 336, 337, 337, 338, 340, 378, 380, 417, 418, 434], "ζ = 1/3*": [99, 115, 117, 119, 121, 136, 171, 175, 186, 187, 196, 199, 246, 257, 258, 260, 261, 267, 313, 313, 313, 314, 315, 315, 332, 333, 333, 333, 337, 337, 344, 344, 347, 347, 352, 352], "ζ = 1/2": [87, 95, 103, 103, 108, 124, 124, 131, 131, 144, 150, 152, 256, 257, 265, 266, 284, 290, 327, 330, 330, 330, 330, 331, 332, 332, 332, 333, 334, 335, 342, 344, 348, 349, 352, 355]}, "(0, 0, ζ)": {"ζ = 0": [0, 0, 0, 48, 48, 48, 48, 78, 78, 80, 80, 89, 89, 117, 118, 218, 220, 281, 332, 332, 333, 333, 333, 333, 335, 335, 337, 337, 338, 338, 339, 378, 380, 417, 418, 431], "ζ = 3/4*": [13, 13, 30, 37, 37, 58, 58, 73, 73, 83, 83, 88, 88, 89, 145, 196, 241, 274, 332, 332, 333, 333, 333, 333, 335, 335, 337, 337, 338, 338, 344, 367, 390, 410, 423, 430], "ζ = 3/2": [25, 25, 25, 25, 59, 60, 65, 65, 67, 67, 86, 86, 87, 87, 169, 172, 259, 261, 332, 332, 333, 333, 333, 333, 335, 335, 337, 337, 338, 338, 354, 355, 399, 403, 427, 428]}}, "density_of_states": {"bin_width_cm-1": 25, "percent_of_modes": [0, 1, 2, 7, 10, 8, 6, 3, 2, 4, 7, 1, 4, 36, 6, 3, 2, 0]}, "mean_frequency_cm-1": 249, "mean_frequency_by_element_cm-1": {"Mg": 261, "S": 237}, "debye_temperature_of_the_mean_frequency_K": 478, "widest_gap_cm-1": 16, "branch_groups": [{"branches": 18, "range_cm-1": [0, 290], "kinetic_energy_percent": {"S": 59, "Mg": 41}}, {"branches": 18, "range_cm-1": [306, 434], "kinetic_energy_percent": {"Mg": 59, "S": 41}}], "zero_point_energy_meV_per_atom": 46.4, "vibrational_free_energy_meV_per_atom": {"50 K": 46, "100 K": 44, "200 K": 32, "298 K": 10, "600 K": -96, "1000 K": -295}, "vibrational_entropy_J_per_K_mol_atoms": {"50 K": 1.8, "100 K": 6.6, "200 K": 16.9, "298 K": 25.0, "600 K": 41.2, "1000 K": 53.7}, "isochoric_heat_capacity_J_per_K_mol_atoms": {"50 K": 4.0, "100 K": 10.6, "200 K": 18.8, "298 K": 21.8, "600 K": 24.1, "1000 K": 24.6}, "isochoric_specific_heat_at_298_K_J_per_g_K": 0.773, "mean_on_site_force_constant_N_per_m": {"Mg": 114, "S": 126}, "rms_displacement_along_one_axis_at_298_K_Å": {"Mg": 0.111, "S": 0.105}, "rms_displacement_along_one_axis_at_0_K_Å": {"Mg": 0.06, "S": 0.054}, "rms_displacement_by_axis_at_298_K_Å": {"Mg": {"c": 0.113, "perpendicular to c": 0.11}, "S": {"c": 0.106, "perpendicular to c": 0.105}}}, "measured": ["Measured on MgS (Fm-3m): heat capacity 45.6 J/(mol K), or 22.8 J/(K·mol of atoms) (298 K).", "Measured on MgS (niningerite, Fm-3m): heat capacity 45.564 J/(mol K), or 22.782 J/(K·mol of atoms) (298 K).", "Measured on MgS (Fm-3m): heat capacity 45.6 J/(mol K), or 22.8 J/(K·mol of atoms) (298.15 K, evaluated compilation).", "Measured on MgS (Fm-3m): highest zone-centre phonon 240 cm⁻¹ (infrared spectroscopy).", "Measured on MgS (Fm-3m): standard entropy 50.33 J/(mol K) (298.15 K).", "Measured on MgS (niningerite, Fm-3m): standard entropy 50.3 J/(mol K) (298.15 K).", "Measured on MgS (NaCl type, Fm-3m): zone-centre LO phonon 430 cm⁻¹."], "structure": {"cell": {"a": 4.011, "c": 58.633}, "sites": [["Mg", "3a", 0, 0, 0], ["Mg", "3a", 0, 0, 0.111], ["Mg", "3a", 0, 0, 0.222], ["Mg", "3a", 0, 0, 0.389], ["Mg", "3a", 0, 0, 0.611], ["Mg", "3a", 0, 0, 0.8334], ["S", "3a", 0, 0, 0.0419], ["S", "3a", 0, 0, 0.1529], ["S", "3a", 0, 0, 0.2639], ["S", "3a", 0, 0, 0.4308], ["S", "3a", 0, 0, 0.6529], ["S", "3a", 0, 0, 0.8751]], "relaxed_in": "r²SCAN", "starting_structure": "a calculated one from the Alexandria database"}, "ground_state": {"method": "r²SCAN", "program": "dft", "energy_above_hull_meV_per_atom": 29, "magnetic_order": "none"}, "notes_on_the_results": {"notes": ["For the interpolation, each force constant, apart from the dipoles' part, which is summed by Ewald's method, is shared among its pair's periodic images, with weights that fall as the seventh power of their distance, and the shares are then adjusted to meet Born and Huang's conditions of rotational invariance and zero stress. That leaves the modes at the superlattice's own wavevectors as they were calculated.", "The zone's boundary is listed only where a wave doubles the cell. The softest mode there has 57% of its kinetic energy on S and 43% on Mg, and moves the atoms mostly perpendicular to c.", "The dispersion's lines are in the reciprocal axes of the conventional cell, and run from Γ up to the wave that doubles the primitive cell. A point with * is interpolated, which is least sure for the lowest branches, and can make a real mode imaginary, or an imaginary one real. At ζ = 0 the longitudinal modes have their shift for that direction. On a superlattice under 10 Å across, a low mode with * can be off by half or more, as one was in our test of HfVGe.", "The remaining notes are on the crystal's structure and ground state.", "The crystal lies 29 meV per atom above another structure of this formula, a measured one (COD 9008672) in space group Fm-3m."]}, "run_times": {"this_property": ["r²SCAN single point (12 atoms, 128 k-points): 21 s on 4 vCPUs (AMD EPYC).", "r²SCAN single point, 84 runs: from 7 s (12 atoms, 128 k-points) to 21 s (24 atoms, 64 k-points) on 16 vCPUs (AMD EPYC), summing to 20 min.", "r²SCAN DFPT permittivity and Born charges with their ground state (12 atoms, 49 k-points, further k-points of its own for the field's response): 20 s on 16 vCPUs (AMD EPYC).", "phonopy, phonon spectrum and thermal properties from given force constants (12 atoms): 3 s on 4 vCPUs (AMD EPYC).", "phonopy, phonon spectrum and thermal properties from given force constants (12 atoms): 21 s on 1 vCPU (Intel Xeon).", "phonopy, phonon density of states from given force constants (12 atoms): 7 s on 1 vCPU (Intel Xeon).", "phonopy, phonon dispersion from given force constants (12 atoms): 1 s on 1 vCPU (Intel Xeon).", "Together these used 5.4 vCPU-hours."]}}